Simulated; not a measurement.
{"formula": "Na4ScNp3S8", "space_group": "R-3m", "property": "relaxed structure and formation energy", "method": {"name": "r²SCAN", "program": "dft", "known_error": "On compounds of Pa to Cm in our tests, with or without rVV10, it missed over 50 measured formation enthalpies by 0.07 to 0.08 eV per atom and 147 volumes by 2.2% on average."}, "notes": ["A learned potential took the relaxation's first steps, and DFT finished it. No distortion of lower symmetry was looked for, except any that an order of spins or orbitals brings, so the crystal may be unstable against one.", "The values with spin–orbit coupling rest on a further run, with no atom moved and the spins started along c. All the others leave it out. With Pa to Cm we haven't tested the coupling's effect on the formation energy against measurement, and it can differ much between functionals and between programs.", "The hull is built from a list of measured and predicted phases of these elements, in the same method. Most of those were relaxed by a learned potential and then loosely by DFT, which in a few left the potential's cell as it was.", "In our tests the cohesive energies of 22 transition metals missed by 0.4 eV per atom on average, and a compound carries its elements' errors in proportion.", "In our tests the cohesive energies of Th to Cm missed by up to 1 eV per atom.", "A label such as Na1 counts that element's sites, in the structure's order.", "The formation energy is relative to bcc Na, hcp Sc (ferromagnetic in r²SCAN, unlike the real metal; the moments lower that metal by about 40 meV per Sc atom), α-Np and orthorhombic S₈.", "Our list of phases has no other structure of this formula, so none was compared.", "A partly filled 5f shell has several states in r²SCAN, and a calculation can end in one that is up to 0.1 eV per atom above the lowest, with another gap and another ranking of the magnetic orders.", "The moments on neptunium are the spins alone, without the orbital moment, which opposes the spin and is usually as large or larger. The real moments on neptunium, and their order, may be quite different, or they may vanish.", "Neptunium has no stable isotope, so this crystal is radioactive.", "Its two gaps alone don't show whether spin–orbit coupling has inverted the bands.", "With spin–orbit coupling a gap in r²SCAN is usually too narrow, unless the bands are inverted, so it needn't be nearer the real one than the gap without.", "r²SCAN can choose the wrong magnetic order, or give one to a crystal that really has none."], "caution": "Some of these results are doubtful; see the notes after them.", "values": {"formation_energy_eV_per_atom": -1.936, "energy_above_hull_meV_per_atom": 14, "cohesive_energy_eV_per_atom": 4.75, "band_gap_eV": 0.36, "density_g_per_cm3": 4.96, "volume_Å3_per_atom": 23.09, "magnetic_order": "ferromagnetic", "kind_of_order_is_decided_in_this_method": false, "net_moment_μB_per_formula_unit": 12.0, "formation_energy_with_spin_orbit_eV_per_atom": -1.901, "band_gap_with_spin_orbit_eV": 0.15, "dimensions_of_bonding": 3, "is_polar": false, "nearest_neighbours_Å": {"Sc–S": 2.66, "Np–S": 2.79, "Na–S": 2.9}, "neighbours": {"Na1": "6 S at 3.04 Å [NaS₆ octahedron]", "Na2": "6 S (4 at 2.90 and 2 at 2.91 Å) [NaS₆ octahedron, angles 82 to 98°]", "Sc": "6 S at 2.66 Å [ScS₆ octahedron]", "Np": "6 S (2 at 2.79 and 4 at 2.81 Å) [NpS₆ octahedron, angles 82 to 98°]", "S1": "3 Np at 2.79 Å and 3 Na at 2.91 Å", "S2": "1 Sc at 2.66 Å, 2 Np at 2.81 Å and 3 Na (2 at 2.90 and 1 at 3.04 Å)"}, "lowest_mixture_of_other_formulas": [{"formula": "NaNpS2", "space_group": "R-3m", "share_of_atoms": 0.75, "formation_energy_eV_per_atom": -1.927, "structure_is_from": "OQMD"}, {"formula": "NaScS2", "space_group": "R-3m", "share_of_atoms": 0.25, "formation_energy_eV_per_atom": -2.018, "structure_is_from": "the Materials Project"}], "energy_above_that_mixture_meV_per_atom": 14}, "structure": {"cell": {"a": 8.046, "c": 19.771}, "sites": [["Na", "3a", 0, 0, 0], ["Na", "9e", 0.5, 0, 0], ["Sc", "3b", 0, 0, 0.5], ["Np", "9d", 0.5, 0, 0.5], ["S", "6c", 0, 0, 0.2448], ["S", "18h", 0.1582, 0.8418, 0.5753]], "relaxed_in": "r²SCAN", "before_relaxation": {"source": "a calculated one from the Alexandria database", "space_group": "R-3m", "cell": {"a": 7.911, "c": 19.966}, "sites": [["Na", "3a", 0, 0, 0], ["Na", "9e", 0.5, 0, 0], ["Sc", "3b", 0, 0, 0.5], ["Np", "9d", 0.5, 0, 0.5], ["S", "6c", 0, 0, 0.2426], ["S", "18h", 0.1611, 0.8389, 0.5745]]}}, "notes_on_the_results": {"notes": ["Through its 6 S, Na1 shares edges with 6 Na and 6 Np, and corners with 6 Sc. Through its 6 S, Na2 shares edges with 6 Na, 2 Sc and 4 Np, and corners with 6 Np. Through its 6 S, Sc shares edges with 6 Na and 6 Np, and corners with 6 Na. Through its 6 S, Np shares edges with 6 Na, 2 Sc and 4 Np, and corners with 6 Na.", "The magnetic order is undecided, since the lowest states are too close to rank with confidence.", "The gap depends on the order: in r²SCAN and on the same k-points, another state, with opposed spins and no net moment, has a gap that is 0.12 eV wider.", "Whether the band gap is direct is left open, since the calculated cell is nearly 4 copies of a smaller one, whose bands it folds together. r²SCAN puts the filled 5f levels of neptunium too high and the empty ones too low, so the real gap may be much wider than r²SCAN's.", "A run with spin–orbit coupling can settle in several states, so it was started both afresh and from the saved density of a run without the coupling. The start from the density gives the values with the coupling, since it ended 11 meV per Np atom below the fresh start, which had a gap of 0.07 eV. These starts can't rule out a still lower state. Each run that read the density was on the DFT code, and its time includes a repeat of the run that saved it."]}, "run_times": {"relaxation_and_ground_state": ["The learned potential PET-OMat, first guess at the structure, which DFT may not use (16 atoms): 7 s on 4 vCPUs (AMD EPYC).", "r²SCAN single point, 2 runs (16 atoms, spin-polarised): 71 s (3×3×3 k-mesh) and 79 s (4×4×4 k-mesh, light settings) on 4 vCPUs (Intel Xeon).", "r²SCAN single point, 10 runs (spin-polarised): from 22 s (32 atoms, 32 k-points, light settings) to 16 min (64 atoms, 16 k-points, light settings) on 16 vCPUs (Intel Xeon), summing to 32 min.", "r²SCAN relaxation (16 atoms, 5×5×5 k-mesh, spin-polarised, 6 steps): 5.0 min on 16 vCPUs (Intel Xeon).", "r²SCAN single point with band energies, 2 runs (16 atoms, 128 k-points, spin-polarised): 55 s (bands at 3 k-points) and 93 s (bands at 60 k-points) on 16 vCPUs (Intel Xeon).", "r²SCAN single point with band energies (16 atoms, 3×3×3 k-mesh, bands at 11 k-points, spin-polarised): 5.2 min on 4 vCPUs (Intel Xeon).", "r²SCAN+SOC single point with band energies, 2 runs (16 atoms, 3×3×3 k-mesh): 5.7 min (bands at 11 k-points) and 15 min (with a search for the band edges over many further k-points) on 16 vCPUs (Intel Xeon).", "r²SCAN+SOC single point with band energies, 2 runs (16 atoms, 3×3×3 k-mesh): 8.6 min (bands at 11 k-points) and 34 min (with a search for the band edges over many further k-points) on 4 vCPUs (Intel Xeon).", "Together these used 19 vCPU-hours."]}}